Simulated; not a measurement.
{"formula": "Sr2NiWO6", "space_group": "I4/m", "property": "refractive index and optical absorption", "method": {"name": "r²SCAN+U by independent particles, moved to HSE06's gap, without excitons, local fields, phonons or spin–orbit coupling", "program": "dft", "known_error": "We have no test on magnets, and in our tests on 54 other crystals with direct gaps over 1.2 eV, it missed the refractive index measured below the gap by 3% on average."}, "notes": ["In a magnet one shift for all transitions is crude, and those within an ion's own shell, which colour many such crystals, are missing. If p, d or f levels of W form a band edge, spin–orbit coupling mixes them, which can brighten a weak or forbidden transition, though not one that parity forbids.", "The onsets share the error of HSE06's gap. In our tests on 44 magnetic insulators of 3d metals, HSE06 missed the measured gap, mostly an edge of absorption, by 0.7 eV on average, and was usually too wide.", "The remaining notes are on the crystal's structure and ground state.", "In our tests on oxides of divalent Mn or Ni, the gap in r²SCAN with a U was mostly too narrow, by up to 1.8 eV.", "r²SCAN+U can choose the wrong magnetic order, or give one to a crystal that really has none."], "caution": "Some of these results are doubtful; see the notes after them.", "values": {"refractive_index_at_long_wavelengths": 2.13, "electronic_permittivity": 4.53, "refractive_index_at_589_nm": 2.19, "birefringence_at_long_wavelengths": 0.004, "birefringence_at_589_nm": 0.003, "abbe_number": 24, "onset_of_direct_absorption_at_1_per_μm_eV": 4.57, "onset_above_band_gap_eV": 0.22, "onset_of_direct_absorption_at_10_per_μm_eV": 4.69, "direct_absorption_at_589_nm_per_μm": 0, "efficiency_of_an_ideal_solar_cell_0.5_μm_thick_by_direct_absorption_percent": 0.0}, "structure": {"cell": {"a": 5.555, "c": 7.968}, "sites": [["Sr", "4d", 0, 0.5, 0.25], ["Ni", "2a", 0, 0, 0], ["W", "2b", 0, 0, 0.5], ["O", "4e", 0, 0, 0.2591], ["O", "8h", 0.222, 0.2962, 0]], "relaxed_in": "r²SCAN+U (U = 2.4 eV on Ni and 3 eV on W)", "starting_structure": "a measured one from the Crystallography Open Database"}, "measured": ["The measured optical gap is 3.17 eV, from a Tauc plot for direct transitions, at room temperature, by diffuse reflectance, on a powder, taken here to be of the form with space group I4/m (Mohamed Saadon et al., Scientific Reports, 2023).", "A measured optical gap includes the effect of vibrations, which usually narrow it, by as much as 1 eV in the widest gaps. The exciton's binding lowers it too, and only some calculations include that. It can lie above a calculated one where the gap is indirect or forbidden, or where it is read from a Tauc plot, which depends on the kind of transition that is assumed."], "ground_state": {"method": "r²SCAN+U", "program": "dft", "energy_above_hull_meV_per_atom": 0, "magnetic_order": "antiferromagnetic"}, "notes_on_the_results": {"notes": ["Every transition is moved up by 0.86 eV, which makes the least direct gap 4.38 eV, as in HSE06. The band gap in HSE06 is 4.35 eV, and without phonons nothing is absorbed between the two.", "The transition across r²SCAN+U's least direct gap is forbidden or nearly so: its Kane energy 2|p|²/m is under 0.01 eV. The first transition at that point whose mean Kane energy is 1 eV or more lies 1.11 eV higher.", "The polarisations' onsets lie close together: their spread, from where one reaches 1 per μm to where all do, is 0.07 eV.", "Up to 11 eV, the mean ε₂, smoothed, has a peak of 9.1 at 5.7 eV.", "The order of its spins splits polarisations that the given structure makes alike, so the spread of the onsets is unsure, and the birefringence may owe something to that order."]}, "run_times": {"this_property": ["HSE06 single point with band energies (20 atoms, 24 k-points, bands at 2 k-points, spin-polarised): 5.0 min on 16 vCPUs (AMD EPYC).", "r²SCAN+U single point with independent-particle optics, 2 runs (20 atoms, 256 k-points, spin-polarised): 98 s (1 k-point for the optics, 74 empty bands) and 39 min (96 empty bands) on 16 vCPUs (AMD EPYC).", "Together these used 12 vCPU-hours."]}}